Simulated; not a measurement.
{"formula": "HfZrO4", "space_group": "P-1", "property": "point defect", "of": {"defect": "Zr on Hf's site"}, "method": {"name": "HSE06 supercell at one k-point, with the atoms relaxed from where r²SCAN left them after a search in PBEsol, and corrected for its size", "program": "VASP 6.6.1, with our DFT code for the band gap and the permittivities, and pydefect 0.10.1 for the correction", "known_error": "This sort of defect wasn't checked systematically, but donors' levels deeper than 0.1 eV were 0.3 eV from measured ones on average, and anion vacancies' 0.5 eV; those tests had no relaxation in the hybrid."}, "notes": ["Charges from +2 to −2 were calculated, in a supercell of 72 atoms whose images lie 9.5 Å apart. There, at one mean-value k-point, away from Γ, VASP relaxed 45 defect structures with PBEsol, and then, with r²SCAN, the best at each charge that the defect held. A relaxation stops, often at its first step in the second functional, once it is predicted to gain under 4 meV more in the first or 8 meV in the second, and that gain is counted. One that runs out of steps may have up to 50 meV left. The size correction (after Kumagai and Oba) uses a static permittivity of 16 to 21 by axis.", "Where Zr has a partly filled d or f shell, its levels are less sure, since its starting structures and spins are r²SCAN's, and a hybrid too can misplace such a shell.", "An electron that might trap itself beside it wasn't sought. This Zr has no valence electron left to give once the defect's charge is 0, so at +2 the further holes are on the host's atoms, some of which may have formed a new bond. Only the nearest neighbours are listed, so longer bonds may be left out.", "The remaining notes are on the crystal's structure and ground state.", "The gap in r²SCAN is typically 20 to 30% too narrow, by our tests."], "caution": "Some of these results are doubtful; see the notes after them.", "structure": {"cell": {"a": 5.134, "b": 5.204, "c": 5.313, "alpha": 89.89, "beta": 80.57, "gamma": 89.85}, "sites": [["Hf", "2i", 0.223, 0.4588, 0.2084], ["Zr", "2i", 0.2246, 0.0427, 0.7095], ["O", "2i", 0.0505, 0.7553, 0.9783], ["O", "2i", 0.052, 0.7404, 0.4781], ["O", "2i", 0.429, 0.1673, 0.3436], ["O", "2i", 0.4319, 0.3343, 0.8448]], "relaxed_in": "r²SCAN", "starting_structure": "an ordered model of a disordered alloy, made by putting other elements into a structure from the Materials Project or the Crystallography Open Database and relaxing it with the learned potential PET-OMat"}, "values": {"host_band_gap_eV": 5.43, "stable_charges": null, "transition_levels": [{"charges": "+2/0", "above_valence_band_eV": null, "below_conduction_band_eV": null}, {"charges": "0/-1", "above_valence_band_eV": 5.37, "below_conduction_band_eV": 0.05}]}, "ground_state": {"method": "r²SCAN", "program": "our DFT code", "energy_above_hull_meV_per_atom": 0, "magnetic_order": "none"}, "notes_on_the_results": {"notes": ["VASP then relaxed the perfect cell and five of the defect's structures in HSE06, on the same lattice. The perfect cell's atoms moved by up to 0.01 Å, which gained 0.03 eV, and the defect's structures were given the same moves beforehand. The valence-band top is the perfect cell's highest level, moved by r²SCAN's step from its k-point to the true top. The gap of 5.43 eV is HSE06's by our DFT code on r²SCAN's structure, plus the 0.05 eV by which relaxing widened it at the cell's k-point. These values leave out spin–orbit coupling, which hardly changes the ground state's gap.", "The study in r²SCAN has these doubts. The energy at a charge of −1 turns on whether one of its orbitals shifts with a band edge from r²SCAN to HSE06, so neither that nor its levels are settled. At a charge of +2, but for the move of the valence-band top to HSE06's, holes are bound hardly more deeply than in the perfect crystal, if at all, and may lie on the host. So that charge isn't counted. Whether a charge more positive than 0 is stable isn't known, since that turns on an energy that this method can't give. Whether a charge more negative than 0 is stable isn't known, since that turns on an energy that this method can't give. The hybrid started only from its structures, so a level beside a charge of +2 isn't settled here either.", "With r²SCAN, VASP also ran the states that are stable or nearly so in a larger supercell, of 144 atoms whose images lie 12.4 Å apart, but at a charge of −2, a carrier that was held in the first cell didn't stay localised there. So they all keep the first cell's energies, of which that state's is less sure than usual.", "As the Fermi level rises through the gap, the defect's charge seems to go from +2 to 0, then −1. (+2/0) isn't settled, and came out 0.58 eV above the valence-band top and 4.85 eV below the conduction-band bottom. It takes more than one electron at once (negative U), and there the charge +1 lies 0.36 eV higher. (0/−1) lies 5.37 eV above the valence-band top and 0.05 eV below the conduction-band bottom.", "Counting from the valence-band top, the study from r²SCAN's energies, in HSE06's gap of 5.38 eV on r²SCAN's structure, has (+2/0) at 0.43 eV; (0/−1) at 5.20 eV. Not all of that study's levels are settled.", "At a charge of 0, it has 7 O at 2.05 to 2.27 Å, where Hf had 7 O at 2.05 to 2.26 Å. At a charge of −1, with one unpaired electron and 62% of the atoms' spin on two Zr, it has 7 O at 2.08 to 2.30 Å, where Hf had 7 O at 2.05 to 2.26 Å. At a charge of +2, it has 7 O at 2.05 to 2.27 Å, where Hf had 7 O at 2.05 to 2.26 Å, and one O atom has moved 1.0 Å off its site.", "The defect's own relaxation in HSE06 gained 0.04 eV at +2, 0.04 eV at +1, 0.00 eV at 0, 0.10 eV at −1 and 0.24 eV at −2.", "The following capture's numbers are only for information, and aren't settled, since one of its two states isn't counted as stable. At a charge of +2 the defect can capture an electron from the conduction-band bottom, which frees 4.49 eV. The atoms then move, by 5.7 amu^½ Å in mass-weighted distance, and give 3.88 eV to phonons, so the emission peaks at 0.61 eV. Of that relaxation, 0.32 eV is the correction for the cell's size, mostly for the ions' polarisation beyond it. The motion and its forces are only those within the cell. By the forces that set off that motion, the phonons' mean energy is 49 meV, and so the Huang–Rhys factor is 79. That makes the band 1.03 eV wide at half its height in the cold, and 1.20 eV at 300 K. The two states' parabolas cross 0.02 eV up, which is the classical barrier to capture without light. Any error in HSE06's gap passes into these energies. This capture is at the level (+2/+1), 0.94 eV above the valence-band top and 4.49 eV below the conduction-band bottom. That isn't among the levels above, since the state at a charge of +1 misses being stable by 0.36 eV where it comes nearest. In that state, with one unpaired electron and 67% of the atoms' spin on one O, it has 7 O at 2.04 to 2.29 Å, where Hf had 7 O at 2.05 to 2.26 Å.", "The level (0/−1) lies so near the conduction-band bottom that the charge −1 may not be stable. In the study in r²SCAN, the last electron at a charge of −1 is bound hardly more deeply, if at all, than one that traps itself in the perfect crystal, which gains 0.17 eV with its self-interaction avoided. So it may belong or pass to the host, and that charge may not be stable. HSE06 often makes so wide a gap too narrow, by a few tenths of an eV or, in the widest, by over 2 eV, so levels may lie further from one edge or both than is given, and one just inside the true gap may be missed."]}, "run_times": {"this_property": ["Our DFT code, r²SCAN single point (12 atoms, 72 k-points): 6 s on 4 vCPUs (AMD EPYC).", "Our DFT code, HSE06 single point with band energies (12 atoms, 48 k-points, bands at 5 k-points): 41 s on 16 vCPUs (AMD EPYC).", "Our DFT code, r²SCAN single point with band energies (12 atoms, 160 k-points, bands at 4 k-points): 9 s on 4 vCPUs (AMD EPYC).", "Our DFT code, r²SCAN DFPT Γ-point phonons, permittivity and Born charges with their ground state (12 atoms, 72 k-points, further k-points of its own for the field's response): 25 s on 16 vCPUs (AMD EPYC).", "pydefect, finite-size charge corrections, 62 runs: 2 to 5 s each on 4 vCPUs, summing to 2.3 min.", "Its runs, timed or not, include those on the perfect crystal, and the semilocal search for the defect's structures."]}}